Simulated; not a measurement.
{"formula": "FeSO4", "space_group": "Pnma", "property": "relaxed structure and ground state", "method": {"name": "r²SCAN", "program": "ABINIT 10.8.3", "in_general": "The crystal is relaxed with density functional theory in ABINIT, a plane-wave PAW code, using r²SCAN, a meta-GGA functional, with spin. DFT starts from a learned potential's guess (PET-MAD or PET-OMat) where that lies near the starting structure, and from the starting structure too where the guess goes far. A few collinear magnetic orders are tried wherever a moment survives, and the relaxation keeps the starting symmetry unless such an order lowers it. All this is at 0 K, for perfectly ordered crystals, without zero-point energy, spin–orbit coupling, a Hubbard U or long-range dispersion forces. ABINIT's PAW files are the JTH set, which was made with PBE.", "caveats": ["With this program's PAW files, the formation energies of some oxides, nitrides and fluorides lay 0.04 to 0.07 eV per atom from another program's in tests."]}, "values": {"volume_Å3_per_atom": 11.78, "density_g_per_cm3": 3.57, "formation_energy_eV_per_atom": -1.441, "band_gap_eV": 1.27, "least_direct_gap_eV": 1.28, "magnetic_order": "antiferromagnetic", "net_spin_moment_μB_per_formula_unit": 0.0, "largest_atomic_spin_moment_μB": 3.38}, "structure": {"cell": {"a": 8.71, "b": 6.771, "c": 4.795}, "sites": [["Fe", "4a", 0, 0, 0], ["S", "4c", 0.1777, 0.25, 0.4755], ["O", "4c", 0.121, 0.25, 0.7672], ["O", "4c", 0.3498, 0.25, 0.4675], ["O", "8d", 0.1254, 0.0695, 0.3351]], "relaxed_in": "r²SCAN", "starting_structure": "a measured one from the Crystallography Open Database", "before_relaxation": {"space_group": "Pnma", "cell": {"a": 8.704, "b": 6.801, "c": 4.787}, "sites": [["Fe", "4a", 0, 0, 0], ["S", "4c", 0.1782, 0.25, 0.4766], ["O", "4c", 0.1222, 0.25, 0.7681], ["O", "4c", 0.3496, 0.25, 0.4686], ["O", "8d", 0.1259, 0.0708, 0.3377]]}}, "measured": ["Measured at an unlisted temperature: a = 8.704 Å, b = 6.801 Å and c = 4.787 Å (Weil, Acta Crystallographica E, 2007; COD 2216658). The relaxed volume is 0.2% smaller. In the measured cell, the relaxed fractional coordinates put every atom within 0.02 Å of its measured place."], "notes_on_the_results": {"notes": ["Relaxed FeSO₄: space group Pnma, 24 atoms in the primitive cell, 11.78 Å³ per atom, 3.57 g/cm³", "Neighbours: Fe has 6 O (2 at 2.00, 2 at 2.14 and 2 at 2.29 Å) [FeO₆ octahedron, uneven bonds, angles 74 to 106°]. S has 4 O (2 at 1.47, 1 at 1.48 and 1 at 1.50 Å). O1 has 1 S at 1.48 Å and 2 Fe at 2.29 Å. O2 has 1 S at 1.50 Å and 2 Fe at 2.14 Å. O3 has 1 S at 1.47 Å and 1 Fe at 2.00 Å (S–O–Fe 137°). The shortest Fe–Fe distance is 3.39 Å.", "Formation energy: −1.441 eV per atom, from ferromagnetic bcc Fe (space group Im-3m), orthorhombic S₈ (space group Fddd) and O₂ molecules.", "Magnetism: antiferromagnetic, with no net moment. Spins are opposed in all of the Fe–Fe pairs at 3.39 Å and in none at 4.80 Å. The spins form alternating (010) layers, 3.4 Å apart. The moments within atomic spheres, whose radii are about 0.4 of each atom's shortest bond and so grow with it, are Fe ±3.38 μB.", "This is the lowest state found from six collinear starts (seven more did not converge). On the structure relaxed from parallel spins, rougher runs with fewer k-points give the states these energies in meV per Fe, by the share of Fe–Fe pairs that are opposed: this order (all at 3.39 Å, none at 4.80 Å and none at 4.97 Å), −5.3; all at 3.39 Å, none at 4.80 Å and half at 4.97 Å, −2.5; parallel, 0; all at 3.39 Å, none at 4.80 Å and all at 4.97 Å, +0.5. With the full k-points, and relaxed only where that promised a gain, this state lies 5.4 meV per Fe below parallel spins. Relaxing this order promised next to no gain, so its structure is the one to which the parallel start relaxed. The list leaves out further states, from +3.6 up.", "Band gap (r²SCAN): 1.27 eV, indirect, from Γ to a point near k = (0.02, 0.5, 0.26). The least direct gap is 1.28 eV, at Γ. Here k is in the reciprocal axes of the conventional cell."]}, "run_times": {"this_calculation": ["ABINIT, r²SCAN single point, 10 runs: from 2.6 min (24 atoms, 16 k-points, light settings) to 3.9 h (24 atoms, 80 k-points, spin-polarised) on 16 vCPUs, summing to 19 h.", "The learned potential PET-OMat, finite-difference Hessian to precondition DFT's relaxation (24 atoms): 10 s on 4 vCPUs (Intel Xeon).", "ABINIT, r²SCAN relaxation (24 atoms, 24 k-points, spin-polarised, 4 steps): 43 min on 16 vCPUs (Intel Xeon).", "ABINIT, r²SCAN single point, with its SCF unconverged, 8 runs (spin-polarised, light settings): from 2.7 h (24 atoms, 16 k-points) to 7.9 h (48 atoms, 8 k-points) on 16 vCPUs, summing to 44 h.", "ABINIT, check of an input that wasn't run, unfinished, 5 runs: 1 to 2 s each on 16 vCPUs, summing to 9 s.", "ABINIT, r²SCAN single point, unfinished, 4 runs (48 atoms, spin-polarised, light settings): from 8.0 h to 8.0 h (both of those: 8 k-points) on 16 vCPUs, summing to 32 h.", "ABINIT, r²SCAN single point with band energies (24 atoms, 80 k-points, bands at 140 k-points, spin-polarised): 3.4 h on 16 vCPUs (AMD EPYC).", "Together these used 1589 vCPU-hours."]}}